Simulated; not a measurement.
{"formula": "TbTaO4", "space_group": "C2/c", "property": "point defect", "of": {"defect": "interstitial Tb"}, "method": {"name": "r²SCAN supercell at one k-point, searched from several starting structures in PBEsol, corrected for its size, and set against HSE06's band edges, with the 4f electrons of Tb held in the core, as many as Tb³⁺ has", "program": "VASP 6.6.1, with our DFT code for the band edges and the permittivity, and pydefect 0.10.1 for the correction", "known_error": "This sort of defect wasn't checked systematically, but donors' levels deeper than 0.1 eV were 0.4 eV from measured ones on average, and anion vacancies' 0.6 eV; any level at which the 4f shell of Tb gains or loses an electron is missing, and so is any charge that needs one; formation energies were 0.5 eV off for Schottky and Frenkel pairs, nearly all in halides, and a like calculation of neutral oxygen vacancies was 0.8 eV off."}, "notes": ["Charges from +3 to −3 were calculated, in a supercell of 60 atoms whose images lie 9.9 Å apart. There, at one mean-value k-point, away from Γ, VASP relaxed 16 defect structures with PBEsol, and then, with r²SCAN, the best at each charge that the defect held. A relaxation stops, often at its first step in the second functional, once it is predicted to gain under 4 meV more in the first or 8 meV in the second, and that gain is counted. One that runs out of steps may have up to 50 meV left. The size correction (after Kumagai and Oba) uses a static permittivity of 13 to 30 by axis.", "The remaining notes are on the crystal's structure and ground state.", "Tb is calculated as trivalent, with its 4f electrons held in the core, so their moment and levels are left out. Its PAW file is pslibrary's, regenerated with an added f projector that was set by agreement with VASP.", "Tb's filled 4f level can really lie above the anions' bands, and narrow the gap greatly.", "The gap in r²SCAN is usually too narrow, unless a real 4f level lies inside it.", "The ground state's values with spin–orbit coupling are our DFT code's without it, plus the changes that VASP finds in r²SCAN, since our DFT code can't add it with our PAW files that hold 4f electrons in the core."], "caution": "Some of these results are doubtful; see the notes after them.", "structure": {"cell": {"a": 7.01, "b": 10.995, "c": 5.07, "beta": 130.61}, "sites": [["Tb", "4e", 0, 0.1313, 0.25], ["Ta", "4e", 0, 0.6017, 0.25], ["O", "8f", 0.1564, 0.2905, 0.6602], ["O", "8f", 0.2421, 0.4686, 0.21]], "relaxed_in": "r²SCAN", "starting_structure": "a calculated one from the Materials Project"}, "values": {"host_band_gap_eV": 5.71, "stable_charges": [3, 2, 1, 0], "further_charges_may_be_stable": true, "transition_levels": [{"charges": "+3/+2", "above_valence_band_eV": 3.71, "below_conduction_band_eV": 2.0}, {"charges": "+2/+1", "above_valence_band_eV": 4.07, "below_conduction_band_eV": 1.63}, {"charges": "+1/0", "above_valence_band_eV": 4.73, "below_conduction_band_eV": 0.98}], "formation_energy_with_fermi_level_at_valence_band_top_eV": {"+3": -6.02, "+2": -2.31, "+1": 1.76, "0": 6.49}, "formation_energy_with_fermi_level_in_mid_gap_eV": 2.54, "growth_for_these_energies": {"favours_the_defect": "most", "chemical_potentials_from_elements_at_0_K_eV": {"Tb": -2.79}, "in_equilibrium_with": ["elemental Ta", "solid Tb₃TaO₇ (structure by analogy)"]}, "opposite_growth": {"chemical_potentials_from_elements_at_0_K_eV": {"Tb": -8.92}, "in_equilibrium_with": ["O₂ gas at 1000 K and 1 bar", "solid TbTa₃O₉ (structure by analogy)"], "adds_to_formation_energy_eV": 6.13}, "unpaired_electrons_outside_4f_shells": {"+3": 0, "+2": 1, "+1": 0, "0": 1}, "capture_of_a_carrier": {"charge_before": 2, "captures": "hole", "zero_phonon_line_eV": 3.71, "relaxation_energy_eV": 0.64, "mean_phonon_energy_meV": 61, "huang_rhys_factor": 10.5, "classical_barrier_to_nonradiative_capture_eV": 3.71, "emission_peak_if_radiative_eV": 3.07, "emission_width_at_300_K_eV": 0.51}}, "ground_state": {"method": "r²SCAN", "program": "our DFT code", "energy_above_hull_meV_per_atom": 0, "magnetic_order_without_4f_moments": "none"}, "notes_on_the_results": {"notes": ["Aligned by the mean electrostatic potential, HSE06's valence-band top lies 0.71 eV below r²SCAN's, and its conduction-band bottom 0.35 eV above r²SCAN's, whose gap is 4.64 eV with the supercell's settings. These values leave out spin–orbit coupling, which narrows the ground state's gap by 0.04 eV. The 4f electrons of Tb are held in the core, so any band edge, level or trapping that they would bring is left out. Unless it is said below, a deep level stays put while those edges move, so its depth changes by that edge's shift.", "At a charge of +3, it has 6 O at 2.17 to 2.28 Å. At a charge of +2, with one unpaired electron and 63% of the atoms' spin on one Tb and two Ta, it has 6 O at 2.21 to 2.34 Å. At a charge of +1, it has 8 O at 2.23 to 2.66 Å. At a charge of 0, with one unpaired electron and 49% of the atoms' spin on one Ta, it has 8 O at 2.27 to 2.69 Å. At a charge of −1, with two unpaired electrons and 70% of the atoms' spin on three Ta, it has 8 O at 2.27 to 2.73 Å.", "The competing phases have Tb only as trivalent, so a real phase with another valence could raise the defect's least cost. From its element at 0 K, whatever else that would form, it costs 2.79 eV less.", "At a charge of +2 the defect can capture a hole from the valence-band top, which frees 3.71 eV. The atoms then move, by 2.6 amu^½ Å in mass-weighted distance, and give 0.64 eV to phonons, so the emission peaks at 3.07 eV. Of that relaxation, 0.34 eV is the correction for the cell's size, mostly for the ions' polarisation beyond it. The motion and its forces are only those within the cell. By the forces that set off that motion, the phonons' mean energy is 61 meV, and so the Huang–Rhys factor is 10. That makes the band 0.46 eV wide at half its height in the cold, and 0.51 eV at 300 K. The two states' parabolas cross 3.7 eV up, which is the classical barrier to capture without light. Any error in HSE06's gap passes into these energies. Stiff modes rule the phonons' mean energy, so the Huang–Rhys factor is a lower bound. This isn't the light of a transition within Tb's own d or f shells, which wasn't calculated. The hole is taken from its band's edge, though by this method it first traps itself in this crystal, by 0.45 eV, which would lower the zero-phonon line by as much. In our tests in GaN, this method's emission peaks were 0.15 to 0.9 eV too low.", "The spin isn't settled, since with no unpaired electrons the charge of −1 lies only about 0.04 eV higher than with two.", "At a charge of −1, but for the move of the conduction-band bottom to HSE06's, electrons are bound hardly more deeply than in the perfect crystal, if at all, and may lie on the host. So that charge isn't counted. Whether a charge more negative than 0 is stable isn't known, since that turns on an energy that this method can't give.", "These numbers aren't settled, and are only for information. With the Fermi level at the valence-band top, the formation energy came out at 11.46 eV at a charge of −1, 16.67 eV at −2 and 22.10 eV at −3. Counted from the valence-band top, the runs put the level (0/−1) at 4.97 eV, the level (−1/−2) at 5.21 eV and the level (−2/−3) at 5.42 eV.", "O₂ is taken as no richer than at 1000 K and 1 bar, and all else is at 0 K. With the Fermi level less than 2.01 eV above the valence-band top its energy is below zero, so it would form until it had pushed the Fermi level back.", "The size correction reaches 1.8 eV, so the energy at a charge of +3 is less sure. Each charge's spin was chosen at a k-point that splits degenerate levels, and in PBEsol unless another came close there, so a higher one may be the true one. Only its likeliest places were calculated, so a lower one may have been missed. Only the nearest neighbours are listed, so longer bonds may be left out. In such a compound of Ta, HSE06's gap may be too wide as well as too narrow, and the levels' depths err with it. The edges' error also passes into the formation energies of charged states, and of those with a shallow or localised carrier.", "Another form of this crystal is 4 meV per atom lower, so this one may be unstable to a distortion that this supercell can't hold."]}, "run_times": {"this_property": ["Our DFT code, r²SCAN single point (12 atoms, 75 k-points): 6 s on 4 vCPUs (AMD EPYC).", "Our DFT code, HSE06 single point with band energies (12 atoms, 45 k-points, bands at 5 k-points): 50 s on 16 vCPUs (AMD EPYC).", "Our DFT code, r²SCAN single point with band energies (12 atoms, 128 k-points, bands at 4 k-points): 6 s on 4 vCPUs (AMD EPYC).", "Our DFT code, r²SCAN DFPT Γ-point phonons, permittivity and Born charges with their ground state (12 atoms, 75 k-points, 144-point k-mesh for the field's response in a reduced basis, 672-point k-mesh for the sum of the electric susceptibility): 3.7 min on 16 vCPUs (AMD EPYC).", "pydefect, finite-size charge corrections, 23 runs: 2 s each on 4 vCPUs, summing to 46 s.", "Its runs, timed or not, include those on the perfect crystal, and any on an element, but not those behind its hull of competing phases."]}}